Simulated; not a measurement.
{"formula": "In2(C2O4)(SeO3)2·4H2O", "space_group": "P-1", "property": "Seebeck coefficient against doping and temperature", "of": {"carriers": "holes"}, "method": {"name": "Boltzmann equation at a constant relaxation time, on r²SCAN's bands with spin–orbit coupling and without rVV10", "program": "The DFT code and BoltzTraP2 26.3.1", "known_error": "In our only tests with gaps over 1 eV in r²SCAN, on three oxides and TiCoSb, whose gaps reach 2.2 eV, it fell short of all 14 measured coefficients, typically by a third. Our checks add no k-points between the lines that a note describes, so a value can occasionally be off by several times what they show, above all where many bands cross near an edge, as in a supercell."}, "notes": ["Each mass is that of one parabolic band with as many holes and the same conductivity or Seebeck coefficient.", "The values without an axis are for grains of all orientations side by side. In so low a symmetry the axes are the conductivity's principal ones, which are found anew at each doping and temperature.", "While one sign of carrier conducts, the coefficient depends on how the relaxation time changes with energy, and not on its length. The second set of values has scattering in proportion to the density of states, which in doped crystals missed measurements by more, nearly always falling short, and sometimes had the wrong sign.", "The highest power factor is sought among the dopings of 10¹⁷ to 10²¹ per cm³ that give the coefficient the carriers' own sign, and leave the Fermi level within 0.5 eV of the gap.", "Doping only moves the Fermi level in the static crystal's bands, which is crude at 10²¹ per cm³. Phonon drag and polarons are left out, and whether the crystal can be so doped or so heated isn't calculated.", "The remaining notes are on the crystal's structure and ground state.", "The gap in r²SCAN+rVV10 is typically 20 to 30% too narrow, by our tests."], "structure": {"cell": {"a": 5.192, "b": 6.742, "c": 9.393, "alpha": 102.73, "beta": 102.87, "gamma": 105.68}, "sites": [["In", "2i", 0.1153, 0.0386, 0.3283], ["H", "2i", 0.1303, 0.6825, 0.7639], ["H", "2i", 0.1127, 0.4807, 0.908], ["H", "2i", 0.1969, 0.7042, 0.6075], ["H", "2i", 0.3808, 0.6902, 0.9914], ["C", "2i", 0.1476, 0.0824, 0.0182], ["Se", "2i", 0.4629, 0.6618, 0.3556], ["O", "2i", 0.0504, 0.6983, 0.6612], ["O", "2i", 0.1868, 0.6356, 0.9269], ["O", "2i", 0.2193, 0.1333, 0.9078], ["O", "2i", 0.2141, 0.1398, 0.5934], ["O", "2i", 0.2332, 0.7638, 0.2671], ["O", "2i", 0.2971, 0.1545, 0.1546], ["O", "2i", 0.4586, 0.7252, 0.5411]], "relaxed_in": "r²SCAN+rVV10", "starting_structure": "a calculated one from the Materials Project"}, "values": {"net_doping_per_cm3": [1e+18, 1e+19, 1e+20, 1e+21], "seebeck_coefficient_microvolt_per_K": {"300 K": [652, 454, 258, 82], "600 K": [716, 517, 319, 123], "900 K": [744, 545, 347, 146]}, "seebeck_coefficient_with_scattering_by_density_of_states_microvolt_per_K": {"300 K": [616, 418, 222, 63], "600 K": [690, 492, 295, 108], "900 K": [726, 527, 329, 133]}, "seebeck_coefficient_by_axis_microvolt_per_K": {"best conducting": {"300 K": [656, 458, 263, 91], "600 K": [723, 524, 326, 129], "900 K": [747, 548, 349, 146]}, "second": {"300 K": [642, 444, 247, 60], "600 K": [696, 498, 299, 100], "900 K": [729, 530, 332, 134]}, "third": {"300 K": [655, 457, 260, 89], "600 K": [729, 530, 333, 144], "900 K": [772, 573, 375, 183]}}, "conductivity_over_relaxation_time_1e18_per_ohm_m_s": {"300 K": [0.011, 0.11, 1.1, 9.4], "600 K": [0.0092, 0.092, 0.91, 7.9], "900 K": [0.0075, 0.075, 0.74, 6.5]}, "conductivity_over_relaxation_time_by_axis_1e18_per_ohm_m_s": {"best conducting": {"300 K": [0.021, 0.21, 2.1, 19], "600 K": [0.018, 0.18, 1.8, 16], "900 K": [0.015, 0.15, 1.5, 13]}, "second": {"300 K": [0.011, 0.11, 1.1, 7.7], "600 K": [0.0078, 0.078, 0.76, 5.8], "900 K": [0.0058, 0.058, 0.57, 4.6]}, "third": {"300 K": [0.002, 0.02, 0.2, 1.7], "600 K": [0.0017, 0.017, 0.17, 1.5], "900 K": [0.0015, 0.015, 0.15, 1.4]}}, "fermi_level_below_the_valence_band_top_eV": {"300 K": [-0.14, -0.08, -0.01, 0.08], "600 K": [-0.33, -0.21, -0.09, 0.06], "900 K": [-0.53, -0.35, -0.17, 0.03]}, "conductivity_mass_in_electron_masses": {"300 K": [2.5, 2.5, 2.5, 3.0], "600 K": [3.1, 3.1, 3.1, 3.6], "900 K": [3.7, 3.7, 3.8, 4.3]}, "seebeck_mass_in_electron_masses": {"300 K": [3.4, 3.4, 3.4, 2.9], "600 K": [2.8, 2.8, 2.8, 2.3], "900 K": [2.3, 2.3, 2.3, 2.0]}, "highest_power_factor_over_relaxation_time_1e10_W_per_m_K2_s": {"300 K": 9.2, "600 K": 14, "900 K": 15}, "doping_at_that_power_factor_per_cm3": {"300 K": 3e+20, "600 K": 5e+20, "900 K": 6e+20}, "seebeck_coefficient_at_that_power_factor_microvolt_per_K": {"300 K": 165, "600 K": 185, "900 K": 193}, "gap_of_these_bands_eV": 3.94}, "ground_state": {"method": "r²SCAN+rVV10", "program": "dft", "energy_above_hull_meV_per_atom": 37, "magnetic_order": "none"}, "notes_on_the_results": {"notes": ["The bands have a gap of 3.94 eV, against a gap of 3.95 eV without spin–orbit coupling.", "Within 0.3 eV of their top, the valence bands have maxima at the zone-boundary point k = (0, 0.5, −0.5) (one valley). Here k is in the reciprocal axes of the conventional cell. Valleys with a barrier of under 15 meV between them count as one. Where two bands cross, the interpolation can make the crossing look like a valley.", "The sums count the calculated bands' states within 1.2 eV of the band edges, with BoltzTraP2's limit on the Fermi function's argument (fd._FD_XMAX) set to 60. For the second set, our script finds the mean squared velocity at each energy in bins of 0.005 meV, on up to eight randomly shifted k-meshes.", "BoltzTraP2 interpolated the bands from 683 k-points that symmetry leaves distinct, and misses further points near the edges by about 1 meV. The crystal's lattice planes lie up to 8.7 Å apart, so each k-point near a band edge was put on a line of 16 across the zone, at right angles to those planes. As a check, the sums were repeated with lines of half as many, and with a Fourier series that is smoother from one line to the next, each time with other random shifts. That changes the given tables of Seebeck coefficients and conductivities by 1% or less, with a coefficient's size taken as at least 86 μV/K and at most 500."]}, "run_times": {"this_property": ["r²SCAN single point, 2 runs (28 atoms): 7 s (40 k-points) and 14 s (140 k-points) on 16 vCPUs (AMD EPYC).", "r²SCAN single point with band energies, 2 runs (28 atoms, 40 k-points): 9 s (bands at 38 k-points) and 11 s (bands at 102 k-points) on 16 vCPUs (AMD EPYC).", "r²SCAN+SOC single point with band energies, 2 runs (28 atoms, 40 k-points): 58 s (bands at 71 k-points) and 2.1 min (bands at 183 k-points) on 16 vCPUs (Intel Xeon).", "r²SCAN+SOC single point with band energies, 2 runs (28 atoms, 40 k-points): 2.5 min (bands at 237 k-points) and 3.2 min (bands at 238 k-points) on 16 vCPUs (Intel Xeon).", "BoltzTraP2, band interpolation and Boltzmann transport, 3 runs (28 atoms, 12 bands): from 24 s (343 irreducible k-points) to 33 s (683 irreducible k-points) on 4 vCPUs (AMD EPYC), summing to 82 s.", "BoltzTraP2, band interpolation and search for valleys (28 atoms, 12 bands, 214 irreducible k-points): 2 s on 4 vCPUs (Intel Xeon).", "Together these used 2.6 vCPU-hours."]}}